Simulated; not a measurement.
{"formula": "K4GeO3(NH2)2", "space_group": "P2_1/c", "property": "orbital make-up of the electronic states", "method": {"name": "r²SCAN, with Löwdin's projections of the states", "program": "our DFT code", "known_error": "In our tests on 61 crystals, our DFT code and VASP agreed within 0.05 eV on a centre and 1 point on a share nine times in ten, but another choice of orbitals often changes a share by 10 to 60% of itself, and typically moves a centre by 0.1 eV, or by 0.3 for an early metal's d and 0.7 for a metal's p."}, "notes": ["Our DFT code projects the states on free atoms' orbitals, made orthogonal by Löwdin's method, and our own script averages over energy, so counts and shares are approximate.", "A shell's centre is the mean energy of the middle 80% of its filled states, over all its element's atoms, and its marks are the means around their 10% and 90% points. Its count includes its share of the bonds, so a formally empty shell has one too.", "What a shell has below the lowest energy that is counted, as in the 2s bands of N, O and F, is left out, so its count can be short.", "Energies are from the valence-band top, and states are counted down to −12 eV, or −17 for K 3p and Ge 4s. A shell may have gaps between its marks, so its centre is a mean and needn't be a level. Weight in a distant band can pull a mark far out, and the centre too.", "The shares of the highest filled and the lowest empty state are means over any states that are degenerate with them. Those within 0.3 eV can differ, since a flatter band nearby can outweigh that state.", "The remaining notes are on the crystal's structure and ground state.", "The gap in r²SCAN is typically 20 to 30% too narrow, by our tests."], "caution": "Some of these results are doubtful; see the notes after them.", "values": {"filled_shells": {"K 3p": {"electrons_per_atom": 6.0, "centre_eV": -12.59, "lower_mark_eV": -12.9, "upper_mark_eV": -12.2}, "Ge 4s": {"electrons_per_atom": 0.6, "centre_eV": -6.65, "lower_mark_eV": -6.8, "upper_mark_eV": -5.4}, "Ge 4p": {"electrons_per_atom": 1.1, "centre_eV": -3.35, "lower_mark_eV": -5.0, "upper_mark_eV": -2.4}, "O 2p": {"electrons_per_atom": 5.2, "centre_eV": -1.48, "lower_mark_eV": -3.7, "upper_mark_eV": -0.6}, "N 2p": {"electrons_per_atom": 4.4, "centre_eV": -3.15, "lower_mark_eV": -6.9, "upper_mark_eV": -0.1}, "H 1s": {"electrons_per_atom": 0.4, "centre_eV": -6.03, "lower_mark_eV": -7.0, "upper_mark_eV": -3.1}}, "shares_within_0.3_eV_of_the_valence_band_top_percent": {"N 2p": 90, "O 2p": 4, "H 1s": 1, "the rest": 6}, "shares_within_0.3_eV_of_the_conduction_band_bottom_percent": {"H 1s": 6, "N 2p": 3, "O 2p": 3, "Ge 4s": 1, "the rest": 86}, "shares_of_the_highest_filled_state_percent": {"N 2p": 93, "O 2p": 3, "H 1s": 1, "the rest": 4}, "shares_of_the_lowest_empty_state_percent": {"H 1s": 6, "N 2p": 2, "O 2p": 2, "Ge 4s": 1, "the rest": 90}}, "structure": {"cell": {"a": 10.868, "b": 6.426, "c": 12.182, "beta": 105.73}, "sites": [["K", "4e", 0.0136, 0.1211, 0.3527], ["K", "4e", 0.1353, 0.1053, 0.1134], ["K", "4e", 0.3031, 0.6154, 0.1753], ["K", "4e", 0.352, 0.1858, 0.3995], ["Ge", "4e", 0.1981, 0.6936, 0.3999], ["O", "4e", 0.1072, 0.7334, 0.9925], ["O", "4e", 0.1565, 0.0516, 0.838], ["O", "4e", 0.1977, 0.6196, 0.7955], ["N", "4e", 0.3726, 0.6888, 0.492], ["N", "4e", 0.3991, 0.2261, 0.1644], ["H", "4e", 0.388, 0.554, 0.5389], ["H", "4e", 0.435, 0.0831, 0.1937], ["H", "4e", 0.4309, 0.678, 0.4391], ["H", "4e", 0.4807, 0.1879, 0.6736]], "relaxed_in": "r²SCAN", "starting_structure": "a calculated one from the Materials Project"}, "ground_state": {"method": "r²SCAN", "program": "our DFT code", "energy_above_hull_meV_per_atom": 1, "magnetic_order": "none"}, "notes_on_the_results": {"notes": ["The highest energy at which K 3p holds most of the states is −12.10 eV, and the next band begins 5.05 eV above that.", "The rest of the states lies in shells that aren't named, such as most elements' outer s, or in no orbital, as between the atoms. At the conduction-band bottom it is so large that the named shells are a poor description. Most metals' empty p shells aren't projected on, so their neighbours' counts and shares take in part of that weight."]}, "run_times": {"this_property": ["Our DFT code, r²SCAN single point with density of states (56 atoms, 36 k-points, 270-point k-mesh for the density of states): 2.7 min on 16 vCPUs (AMD EPYC)."]}}